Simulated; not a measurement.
{"conductor": "Ir (fcc)", "boundary": "Σ7 (321)[-111] symmetric tilt boundary", "disorientation_deg": 38.2, "guest": "Ti", "series": ["The resistance that guests add to the Σ7 (321)[-111] symmetric tilt boundary of Ir (fcc)", "The resistance that Ti adds to conductors' grain boundaries"], "method": "Landauer transmission at zero bias between two semi-infinite perfect crystals, from plane-wave PAW DFT in our DFT code, in r²SCAN, PBEsol, LAK (the meta-GGA of Lebeda, Aschebrock and Kümmel) and PBEsol+SOC (with spin–orbit coupling), all on one structure. The junction's potential comes from a slab of 94 atoms, with about 15 Å or more of each crystal, k-points that span 38 Å or more, a Gaussian smearing of 0.1 eV and no search for lower electronic states. Each crystal's potential comes from a bulk run of its own. The plane waves fade out smoothly around 570 eV in r²SCAN, 330 eV in PBEsol, 570 eV in LAK and 330 eV in PBEsol+SOC. The conductance per area, G, is averaged over the electrons' energies at 300 K, with the atoms at rest, and is summed over 552 inequivalent k-points in r²SCAN, which the program refined. With G₁ and G₂ the perfect crystals' ballistic conductances, the specific resistance is 1/G − (1/G₁ + 1/G₂)/2, a formula that takes the arriving electrons' directions to be randomised. 1 fΩ m² is 10⁻¹⁵ Ω m². Those sizes and methods are of the cell with 3.62 guests per nm². The clean boundary has the same cutoffs, in its own repeat.", "structure_found_by": "The clean boundary is flat, ordered and at 0 K. 1,725 trials on interatomic potentials, ranked by the learned potential PET-MAD, proposed its forms. r²SCAN relaxed the best in a periodic bicrystal, whose boundaries are about 13 Å apart, and this is the lowest that ended soundly, or the simplest that ties with it. It was then set between two perfect crystals at r²SCAN's lattice, which were held at the offset of that bicrystal's grains, and r²SCAN relaxed the 19 Å between them again, in a slab with about 7 Å or more of each. At 1.21 guests per nm², a learned potential proposed the guest's sites, r²SCAN relaxed 6 of them, and the lowest sound one was taken. Each denser cell starts from that site in a smaller repeat, with no new search, so it needn't be the lowest form at its coverage, and whether it would form wasn't calculated. Every cell was relaxed as a bicrystal with guests at one of its two boundaries, whose grains could part and slide, and then between perfect crystals as the clean one was. The guests are an ordered array, and not a random one. The dilute guest had no moment over 0.1 μB, so no cell has spin.", "tests": "On 15 ordered grain boundaries in 11 conductors, 25 Å of each crystal in the slab changed the resistance by at most 0.5%. Relaxing a region about 10 Å thicker around each of those boundaries changed its resistance by at most 2%. As a second code, SIESTA with TBtrans repeated 200 of our smaller ordered boundaries in PBEsol, on the same structures and by the same formula. Of those, 95 had a guest, and 183 were drawn at random. It gave no result on 2 more. Our DFT code's whole resistance differed from SIESTA's by a median 1.3%, and by at most 20%. In seven null tests, in which the guest was the host's own atom in a shaken supercell, the resistance came within 1.5% of the clean boundary's, and our margin for a real change is twice that. Without the refined run, what the guests add in the main method moved by a median 0.2% of the clean boundary's resistance, and by at most 3%, in 51 cells of 19 cases. A null test at copper's coherent twin was then 3.6% off, so without that run the margin is 7% at a boundary that reflects under a tenth.", "lab_check": "We found no usable measurement of what a known amount of an impurity adds to a boundary's resistance. On elemental metals' clean boundaries this method missed its lab check, as in earlier studies, since real polycrystals resisted up to several times as much.", "the_dilute_site": {"about": "In r²SCAN, PBEsol and RPBE, on r²SCAN's structures, scaled to each method's lattice, at a fixed length and at 0 K. A negative energy favours the boundary over the guest's lowest site in the bulk. In 20 tests, twice the area moved such an energy by about 0.04 eV on average (3 to 6% of the mean size), and by 0.2 eV at most. The lab check above isn't of these energies.", "sort": "in place of Ir", "distance_from_the_boundary's_plane_A": 1.82, "segregation_energy_eV": {"r²SCAN": -0.03, "PBEsol": -0.04, "RPBE": -0.04}}, "by_coverage": [{"guests_per_nm2": 1.21, "guests'_spacing_along_their_rows_and_between_those_A": [8.6, 9.6], "doubts": ["Some of these results are doubtful; see the notes after them."], "results": {"r²SCAN": {"specific_resistance_fOhm_m2": 0.792, "conductance_per_fOhm_m2": 0.7745, "perfect_crystal's_ballistic_conductance_per_fOhm_m2": 2.0, "percent_of_channels_reflected": 61.3, "program's_estimate_of_the_k_sum's_error_in_the_conductance_percent": 1.0}, "PBEsol": {"specific_resistance_fOhm_m2": 0.761, "conductance_per_fOhm_m2": 0.7962, "perfect_crystal's_ballistic_conductance_per_fOhm_m2": 2.02, "percent_of_channels_reflected": 60.6, "program's_estimate_of_the_k_sum's_error_in_the_conductance_percent": 0.9}, "LAK": {"specific_resistance_fOhm_m2": 0.853, "conductance_per_fOhm_m2": 0.735, "perfect_crystal's_ballistic_conductance_per_fOhm_m2": 1.97, "percent_of_channels_reflected": 62.7, "program's_estimate_of_the_k_sum's_error_in_the_conductance_percent": 0.9}, "PBEsol+SOC": {"specific_resistance_fOhm_m2": 0.786, "conductance_per_fOhm_m2": 0.7641, "perfect_crystal's_ballistic_conductance_per_fOhm_m2": 1.91, "percent_of_channels_reflected": 60.1, "program's_estimate_of_the_k_sum's_error_in_the_conductance_percent": 0.9}}, "clean_boundary's_specific_resistance_fOhm_m2": {"r²SCAN": 0.755, "PBEsol": 0.724, "LAK": 0.816, "PBEsol+SOC": 0.743}, "added_resistance_fOhm_m2": {"r²SCAN": 0.037, "PBEsol": 0.037, "LAK": 0.037, "PBEsol+SOC": 0.043}, "added_as_percent_of_the_clean": {"r²SCAN": 5, "PBEsol": 5, "LAK": 4, "PBEsol+SOC": 6}, "agreement": "All 4 methods with a value have it raise the resistance, by 4% to 6%.", "in_r²SCAN": {"guest's_neighbours_within_1.25_times_its_shortest_bonds_A": {"Ir": [2.62, 2.64, 2.69, 2.69, 2.77, 2.77, 2.77, 2.77, 2.79, 2.84, 2.89, 3.06]}, "widening_over_the_clean_boundary_A": 0.01, "grains'_slide_from_the_start_A": 0.06, "largest_change_in_a_distance_under_3.5_A_from_the_start_A": 0.03, "guest's_Bader_charge_e": 1.63}, "notes_on_the_results": {"doubts": ["In r²SCAN and PBEsol and LAK and PBEsol+SOC this cell or the clean one lacks the second, refined self-consistent run, so their difference is less sure."]}}, {"guests_per_nm2": 3.62, "guests'_spacing_along_their_rows_and_between_those_A": [4.7, 5.9], "doubts": ["Some of these results are doubtful; see the notes after them."], "results": {"r²SCAN": {"specific_resistance_fOhm_m2": 0.872, "conductance_per_fOhm_m2": 0.7293, "perfect_crystal's_ballistic_conductance_per_fOhm_m2": 2.0, "percent_of_channels_reflected": 63.6, "program's_estimate_of_the_k_sum's_error_in_the_conductance_percent": 0.8}, "PBEsol": {"specific_resistance_fOhm_m2": 0.84, "conductance_per_fOhm_m2": 0.7486, "perfect_crystal's_ballistic_conductance_per_fOhm_m2": 2.02, "percent_of_channels_reflected": 62.9, "program's_estimate_of_the_k_sum's_error_in_the_conductance_percent": 0.8}, "LAK": {"specific_resistance_fOhm_m2": 0.929, "conductance_per_fOhm_m2": 0.6968, "perfect_crystal's_ballistic_conductance_per_fOhm_m2": 1.98, "percent_of_channels_reflected": 64.7, "program's_estimate_of_the_k_sum's_error_in_the_conductance_percent": 0.8}, "PBEsol+SOC": {"specific_resistance_fOhm_m2": 0.878, "conductance_per_fOhm_m2": 0.7133, "perfect_crystal's_ballistic_conductance_per_fOhm_m2": 1.91, "percent_of_channels_reflected": 62.7, "program's_estimate_of_the_k_sum's_error_in_the_conductance_percent": 0.9}}, "clean_boundary's_specific_resistance_fOhm_m2": {"r²SCAN": 0.755, "PBEsol": 0.724, "LAK": 0.816, "PBEsol+SOC": 0.743}, "added_resistance_fOhm_m2": {"r²SCAN": 0.117, "PBEsol": 0.116, "LAK": 0.112, "PBEsol+SOC": 0.135}, "added_as_percent_of_the_clean": {"r²SCAN": 16, "PBEsol": 16, "LAK": 14, "PBEsol+SOC": 18}, "agreement": "All 4 methods with a value have it raise the resistance, by 14% to 18%.", "in_r²SCAN": {"guest's_neighbours_within_1.25_times_its_shortest_bonds_A": {"Ir": [2.59, 2.61, 2.74, 2.74, 2.77, 2.78, 2.8, 2.8, 2.83, 2.86, 2.97, 3.02]}, "widening_over_the_clean_boundary_A": 0.03, "grains'_slide_from_the_start_A": 0.28, "largest_change_in_a_distance_under_3.5_A_from_the_start_A": 0.14, "guest's_Bader_charge_e": 1.63}, "notes_on_the_results": {"doubts": ["In r²SCAN and PBEsol and LAK and PBEsol+SOC this cell or the clean one lacks the second, refined self-consistent run, so their difference is less sure."]}}], "the_boundary": {"about": "In r²SCAN, for the clean boundary in the periodic bicrystal. A bond joins atoms within 3.28 Å. An atom is disturbed if its neighbours lie, as a root mean square, over a tenth of the shortest bond from their places in either grain.", "lattice_constants_A": [3.845, 3.845, 3.845], "energy_J_m2": 1.521, "excess_volume_A3_per_A2": 0.28, "repeat's_area_A2": 27.7, "the_boundary's_plane_is": "a glide plane", "disturbed_atoms_per_nm2": 36.2, "net_bonds_missing_per_nm2": 28.9, "shortest_distances_A": {"bicrystal": {"Ir–Ir": 2.52}, "bulk": {"Ir–Ir": 2.72}}}, "structure_at_3.62_guests_per_nm2": {"guest's_place_among_the_atoms_between_counted_from_0": 14, "repeat_in_the_plane_A": [[4.4398, 4.1531, 0.0], [-2.2199, 4.1531, 0.0]], "lower_crystal": {"fills_the_heights_below_A": 3.226, "vectors_A": [[-2.2199, 4.1531, 0.0], [-4.4398, -4.1531, 0.0], [0.0, -2.6698, 0.5138]], "atoms_A": [["Ir", -0.552, 5.478, 6.052]]}, "atoms_between_A": [["Ir", 1.666, 2.218, 3.475], ["Ir", -0.559, 3.696, 4.001], ["Ir", -0.545, 1.036, 4.517], ["Ir", 1.665, 6.666, 5.029], ["Ir", 1.667, 4.002, 5.518], ["Ir", -0.55, 5.479, 6.047], ["Ir", -0.552, 2.791, 6.573], ["Ir", 3.889, 4.295, 7.078], ["Ir", 1.646, 5.762, 7.584], ["Ir", 1.677, 3.099, 8.122], ["Ir", -0.519, 4.618, 8.643], ["Ir", -0.519, 1.924, 9.175], ["Ir", 1.71, 7.567, 9.622], ["Ir", 1.659, 4.902, 10.101], ["Ti", 1.68, 2.206, 10.841], ["Ir", -0.584, 3.786, 11.16], ["Ir", 3.672, 4.934, 11.742], ["Ir", 1.722, 6.627, 12.124], ["Ir", 0.324, 2.543, 13.198], ["Ir", 0.178, 5.087, 13.487], ["Ir", 2.554, 3.764, 13.977], ["Ir", 2.511, 6.374, 14.644], ["Ir", 0.269, 0.753, 15.118], ["Ir", 0.28, 3.438, 15.62], ["Ir", 0.282, 6.102, 16.121], ["Ir", 2.49, 4.601, 16.635], ["Ir", 2.498, 7.285, 17.168], ["Ir", 0.276, 1.65, 17.673], ["Ir", 0.275, 4.327, 18.193], ["Ir", 2.501, 2.839, 18.69], ["Ir", 2.489, 5.504, 19.216], ["Ir", -1.948, 4.025, 19.727], ["Ir", 0.274, 2.539, 20.228], ["Ir", 0.274, 5.212, 20.763], ["Ir", 2.489, 3.727, 21.261], ["Ir", 2.498, 6.4, 21.782]], "upper_crystal": {"fills_the_heights_above_A": 22.038, "vectors_A": [[2.2199, -4.1531, 0.0], [4.4398, 4.1531, 0.0], [0.0, 2.6698, 0.5138]], "atoms_A": [["Ir", 2.497, 5.505, 19.212]]}}, "notes_on_the_results": {"doubts": ["In r²SCAN the guest hardly binds to this boundary, if at all, so it wouldn't gather there. Its site lies 1.8 Å from the plane."]}, "run_times": ["r²SCAN relaxation between two leads, in our DFT code (64 atoms): 19 s on one H200.", "r²SCAN relaxation of a bicrystal and its third vector, in our DFT code, 2 runs (144 atoms): 160 to 566 s each on 32 vCPUs (AMD EPYC 9755, Intel Xeon).", "r²SCAN relaxation between two leads, in our DFT code, 2 runs (64 to 192 atoms): 498 to 1,785 s each on 32 vCPUs (Intel Xeon).", "r²SCAN transmission in our DFT code, in which at least one calculation stopped for want of memory: 773 s on 32 vCPUs (AMD EPYC).", "r²SCAN transmission in our DFT code (282 atoms): 504 s on one H100.", "PBEsol transmission in our DFT code, 3 runs (94 to 282 atoms): 926 to 5,082 s each on 32 vCPUs (AMD EPYC, AMD EPYC 9755).", "LAK transmission in our DFT code, in which at least one calculation stopped for want of memory: 700 s on 32 vCPUs (AMD EPYC).", "LAK transmission in our DFT code (282 atoms): 542 s on one H100.", "PBEsol+SOC transmission in our DFT code, 3 runs (94 to 282 atoms): 226 to 3,081 s each on one H100.", "r²SCAN transmission in our DFT code, 2 runs (94 atoms): 1,528 to 3,075 s each on 32 vCPUs (AMD EPYC 9755, Intel Xeon).", "LAK transmission in our DFT code, 2 runs (94 atoms): 661 to 2,535 s each on 32 vCPUs (AMD EPYC, Intel Xeon).", "r²SCAN relaxation of a bicrystal and its third vector, in our DFT code, 2 runs (48 atoms): 71 to 88 s each on 16 vCPUs (AMD EPYC, Intel Xeon 6975P-C)."]}